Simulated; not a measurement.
{"material": "Hf0.5Zr0.5O2 with Nb on 12.5% of the cation sites and N on 6.25% of the anion sites, stress-free", "series": ["Hf0.5Zr0.5O2 with n Nb on cation sites and n N on anion sites, in a cell of 32 formula units, stress-free: the number n changes", "Fluorite oxides with 4 Nb on cation sites and 4 N on anion sites, in a cell of 32 formula units, stress-free: the host changes", "Hf0.5Zr0.5O2 with 4 X on cation sites and 4 N on anion sites, in a cell of 32 formula units, stress-free: the element X changes"], "method": "Plane-wave PAW DFT in our DFT code, with static nuclei, in a neutral periodic cell of 32 formula units, Hf14Zr14Nb4O60N4. Structures were searched with the learned potential PET-MAD, which also proposed the steps, and relaxed on r²SCAN+rVV10's forces at the k-point (¼, ¼, ¼). Values in r²SCAN, PBEsol and LDA are each relaxed again in that functional, on its own lattice, and HSE06's are single points on the r²SCAN+rVV10 structures. Energies, gaps and charges are taken on four k-points that include Γ, after a search for lower electronic states, which also tries spin in the main method, and in the others if the gap is narrow. A gap is between the last filled and the first empty level there, a defect's included. The smooth cutoff is centred at 570 eV, or 510 eV in HSE06. The cell's edges are free and its angles held, but for the monoclinic phase's own. The polar phase's long axis is a, its polar and spacer layers alternate along b, and its polar axis is c. Space groups are those of the pure oxides. Each phase was tested for a plateau by relaxing its atoms further, towards 0.001 eV/Å, and then its cell if they moved, and any fall of over 0.5 meV per formula unit was kept. The cations are in one fixed quasi-random arrangement. Coordinations are Hoppe's effective ones, with their weighted bond lengths. PET-MAD tried each compensating vacancy or guest anion on each site in turn, separately in each stress-free phase. The search for the tetragonal phase leans against forms in which Hf and Zr lose their eighth bond, and of two searches for a sevenfold phase, one that keeps it whole is preferred to one that half collapses. Two cells' levels are lined up by the mean electrostatic potential at their O atoms. There is no vibrational, surface or interface energy.", "known_errors": ["The checks against measurements give mean differences, for r²SCAN+rVV10 unless another method is named. Our marks were set beforehand. A value's is in brackets, and changes between compositions or stresses have to be within 50% of their size, with 80% going the right way.", "The polar phase's lattice constants, against measured ones of HfO2 with Ce, Y or Zr and of ZrO2: 0.6% off on 16 values (mark 1%). This met our marks.", "The HSE06 gap, against a film of Hf0.5Zr0.5O2: 6% too high on 1 value (mark 10%). This met our marks.", "The tetragonal phase's energy over the monoclinic's at 0 K, against the heats of that change in hot HfO2 and ZrO2: 28% too high on 2 values (mark 30%); the change is 98% off. This missed our marks.", "Whether the dopants with which one lab found a high remanent polarisation (Y, La, Sr, Ba, Nd, Sm and Er) favour polar over monoclinic HfO2, at 6.25%, more than those with a low one (Al, Ga, In, Mg, Co and Ni): 42 of 42 pairs go the right way. This met our marks. The order within either group wasn't tested.", "Which way HfO2's phases move with more Y, Sr, Ba, Mg or Ce, against experiment: 5 of 6 go the right way. This met our marks. The wrong one is Mg's.", "Other dopants weren't checked, nor the effects of vacancies or strain.", "VASP's r²SCAN+rVV10 differs by 6% on 23 energies (of 36 meV per formula unit on average).", "In undoped crystals, on 33 energies (of 47 meV per formula unit on average), the differences from the RPA are 6% for r²SCAN+rVV10, 33% for r²SCAN, 13% for PBEsol, 35% for LDA and 50% for HSE06.", "A doped cell's stress-free phases are searched twice, the second time harder. So a lower form may remain.", "Another quasi-random arrangement of the dopants changed 84 energies between phases by 24% on average, and 28 meV per formula unit at most."], "energy_over_the_polar_phase_meV_per_formula_unit": {"monoclinic (P2₁/c)": {"r²SCAN+rVV10": -50.2, "r²SCAN": -66.4, "PBEsol": -67.8, "LDA": -57.1, "HSE06": -77.3, "methods_agree_on_the_sign": "yes"}, "antipolar orthorhombic (Pbca)": {"r²SCAN+rVV10": -6.6, "r²SCAN": -2.5, "PBEsol": -5.0, "LDA": -7.0, "HSE06": 0.0, "methods_agree_on_the_sign": "too close to tell"}, "tetragonal (P4₂/nmc)": {"r²SCAN+rVV10": 43.8, "r²SCAN": 40.8, "PBEsol": 45.5, "LDA": 45.6, "HSE06": 38.5, "methods_agree_on_the_sign": "yes"}, "non-polar orthorhombic (Pbcn)": {"r²SCAN+rVV10": 71.7, "r²SCAN": 30.4, "PBEsol": 76.9, "HSE06": 4.6, "methods_agree_on_the_sign": "yes among these, but there is no value in LDA"}}, "lowest_of_these": {"r²SCAN+rVV10": "monoclinic", "r²SCAN": "monoclinic", "PBEsol": "monoclinic", "LDA": "monoclinic", "HSE06": "monoclinic"}, "r²SCAN+rVV10_over_the_polar_phase_in_two_other_quasi_random_arrangements_searched_once_meV_per_formula_unit": [{"monoclinic": -47.0, "antipolar": -15.4, "tetragonal": 43.5, "Pbcn": 72.8}, {"monoclinic": -51.0, "antipolar": -9.5, "tetragonal": 35.3, "Pbcn": 63.7}], "changes": {"from": "Hf0.5Zr0.5O2, stress-free", "the monoclinic (P2₁/c) phase's energy over the polar phase's, in meV per formula unit": {"r²SCAN+rVV10": -11.3, "r²SCAN": -10.7, "PBEsol": -11.4, "LDA": -12.9, "HSE06": -11.7, "methods_agree_on_the_sign": "yes"}, "the antipolar orthorhombic (Pbca) phase's energy over the polar phase's, in meV per formula unit": {"r²SCAN+rVV10": 10.2, "r²SCAN": 10.5, "PBEsol": 9.0, "LDA": 8.9, "HSE06": 10.5, "methods_agree_on_the_sign": "yes"}, "the tetragonal (P4₂/nmc) phase's energy over the polar phase's, in meV per formula unit": {"r²SCAN+rVV10": -10.1, "r²SCAN": -15.6, "PBEsol": -5.0, "LDA": 6.4, "HSE06": -15.7, "methods_agree_on_the_sign": "no"}, "the non-polar orthorhombic (Pbcn) phase's energy over the polar phase's, in meV per formula unit": {"r²SCAN+rVV10": -16.6, "r²SCAN": -16.1, "PBEsol": -8.6, "HSE06": -14.9, "methods_agree_on_the_sign": "yes among these, but there is no value in LDA"}, "the polar phase's gap, in eV": {"r²SCAN+rVV10": -1.57, "r²SCAN": -1.55, "PBEsol": -1.37, "LDA": -1.39, "HSE06": -1.81, "methods_agree_on_the_sign": "yes"}, "the polar phase's last filled and first empty levels, in eV": {"HSE06": [0.72, -1.09]}}, "phases": {"polar orthorhombic (Pca2₁)": {"search": "PET-MAD relaxed 251 starts, of which 251 kept this phase, and r²SCAN+rVV10 refined 18.", "r²SCAN+rVV10": {"a_b_c_A": [5.242, 5.018, 5.056], "volume_per_cation_site_A3": 33.25, "by_element": {"Nb": {"coordination": 6.5, "bond_A": 2.068, "bader_charge_e": 2.76}, "Hf": {"coordination": 6.8, "bond_A": 2.132, "bader_charge_e": 2.72}, "Zr": {"coordination": 6.7, "bond_A": 2.147, "bader_charge_e": 2.68}, "O": {"coordination": 3.4, "bond_A": 2.13, "bader_charge_e": -1.34}, "N": {"coordination": 3.6, "bond_A": 2.094, "bader_charge_e": -1.55}}, "mean_anion_shifts_from_fluorite_A": {"tetragonal_along_a": 0.359, "polar_along_c": 0.286, "antipolar_along_c": 0.283}, "rms_shift_from_the_pure_phase_A": 0.06}, "r²SCAN": {"a_b_c_A": [5.259, 5.03, 5.071]}, "PBEsol": {"a_b_c_A": [5.232, 5.012, 5.048]}, "LDA": {"a_b_c_A": [5.186, 4.976, 5.007]}, "gap_eV": {"r²SCAN+rVV10": 3.01, "r²SCAN": 3.03, "PBEsol": 2.66, "LDA": 2.66, "HSE06": 3.91}, "lowest_sites_found": [{"what": "N", "bonded_sites": ["Hf", "Hf", "Nb", "Nb"], "nearest_dopant_A": 2.1}, {"what": "N", "bonded_sites": ["Hf", "Nb", "Nb", "Zr"], "nearest_dopant_A": 2.1}, {"what": "N", "bonded_sites": ["Nb", "Nb", "Zr", "Zr"], "nearest_dopant_A": 2.2}, {"what": "N", "bonded_sites": ["Hf", "Nb", "Zr", "Zr"], "nearest_dopant_A": 2.1}]}, "monoclinic (P2₁/c)": {"search": "PET-MAD relaxed 251 starts, of which 251 kept this phase, and r²SCAN+rVV10 refined 18.", "r²SCAN+rVV10": {"a_b_c_A": [5.279, 5.094, 5.181], "angles_deg": [90.0, 90.0, 99.3], "volume_per_cation_site_A3": 34.37, "by_element": {"Nb": {"coordination": 6.5, "bond_A": 2.07, "bader_charge_e": 2.76}, "Hf": {"coordination": 6.7, "bond_A": 2.128, "bader_charge_e": 2.71}, "Zr": {"coordination": 6.7, "bond_A": 2.14, "bader_charge_e": 2.67}, "O": {"coordination": 3.4, "bond_A": 2.126, "bader_charge_e": -1.33}, "N": {"coordination": 3.6, "bond_A": 2.112, "bader_charge_e": -1.57}}}, "r²SCAN": {"a_b_c_A": [5.308, 5.114, 5.18], "angles_deg": [90.0, 90.0, 99.5]}, "PBEsol": {"a_b_c_A": [5.278, 5.093, 5.17], "angles_deg": [90.0, 90.0, 99.7]}, "LDA": {"a_b_c_A": [5.229, 5.052, 5.136], "angles_deg": [90.0, 90.0, 99.7]}, "gap_eV": {"r²SCAN+rVV10": 3.15, "r²SCAN": 3.15, "PBEsol": 2.77, "LDA": 2.77, "HSE06": 4.08}, "last_filled_and_first_empty_levels'_shifts_from_the_polar_phase_eV": {"HSE06": [-0.12, 0.05]}, "lowest_sites_found": [{"what": "N", "bonded_sites": ["Hf", "Nb", "Zr", "Zr"], "nearest_dopant_A": 2.1}, {"what": "N", "bonded_sites": ["Hf", "Hf", "Nb", "Nb"], "nearest_dopant_A": 2.1}, {"what": "N", "bonded_sites": ["Hf", "Nb", "Nb", "Zr"], "nearest_dopant_A": 2.1}, {"what": "N", "bonded_sites": ["Nb", "Nb", "Zr", "Zr"], "nearest_dopant_A": 2.2}]}, "antipolar orthorhombic (Pbca)": {"search": "PET-MAD relaxed 251 starts, of which 251 kept this phase, and r²SCAN+rVV10 refined 18.", "r²SCAN+rVV10": {"a_b_c_A": [5.226, 4.992, 5.059], "volume_per_cation_site_A3": 33.0, "by_element": {"Nb": {"coordination": 6.7, "bond_A": 2.076, "bader_charge_e": 2.77}, "Hf": {"coordination": 6.8, "bond_A": 2.135, "bader_charge_e": 2.72}, "Zr": {"coordination": 6.8, "bond_A": 2.15, "bader_charge_e": 2.67}, "N": {"coordination": 3.8, "bond_A": 2.1, "bader_charge_e": -1.55}, "O": {"coordination": 3.4, "bond_A": 2.133, "bader_charge_e": -1.34}}}, "r²SCAN": {"a_b_c_A": [5.236, 5.006, 5.073]}, "PBEsol": {"a_b_c_A": [5.219, 4.986, 5.051]}, "LDA": {"a_b_c_A": [5.18, 4.949, 5.009]}, "gap_eV": {"r²SCAN+rVV10": 2.81, "r²SCAN": 2.82, "PBEsol": 2.45, "LDA": 2.45, "HSE06": 3.71}, "last_filled_and_first_empty_levels'_shifts_from_the_polar_phase_eV": {"HSE06": [0.12, -0.08]}, "lowest_sites_found": [{"what": "N", "bonded_sites": ["Nb", "Zr", "Zr", "Zr"], "nearest_dopant_A": 2.2}, {"what": "N", "bonded_sites": ["Hf", "Hf", "Nb", "Nb"], "nearest_dopant_A": 2.2}, {"what": "N", "bonded_sites": ["Hf", "Nb", "Nb", "Zr"], "nearest_dopant_A": 2.2}, {"what": "N", "bonded_sites": ["Nb", "Nb", "Zr", "Zr"], "nearest_dopant_A": 2.2}]}, "tetragonal (P4₂/nmc)": {"search": "PET-MAD relaxed 283 starts, of which 262 kept this phase, and r²SCAN+rVV10 refined 18.", "r²SCAN+rVV10": {"a_b_c_A": [5.218, 5.063, 5.063], "volume_per_cation_site_A3": 33.44, "by_element": {"Nb": {"coordination": 4.6, "bond_A": 1.96, "bader_charge_e": 2.72}, "Hf": {"coordination": 6.4, "bond_A": 2.132, "bader_charge_e": 2.73}, "Zr": {"coordination": 6.6, "bond_A": 2.151, "bader_charge_e": 2.69}, "O": {"coordination": 3.1, "bond_A": 2.122, "bader_charge_e": -1.34}, "N": {"coordination": 2.5, "bond_A": 2.011, "bader_charge_e": -1.55}}, "rms_shift_from_the_pure_phase_A": 0.18, "share_of_Hf_and_Zr_with_eight_bonds_of_those_that_vacancies_allow": 0.82}, "r²SCAN": {"a_b_c_A": [5.246, 5.076, 5.074]}, "PBEsol": {"a_b_c_A": [5.201, 5.056, 5.068]}, "LDA": {"a_b_c_A": [5.127, 5.012, 5.014]}, "gap_eV": {"r²SCAN+rVV10": 3.44, "r²SCAN": 3.51, "PBEsol": 2.94, "LDA": 3.0, "HSE06": 4.4}, "last_filled_and_first_empty_levels'_shifts_from_the_polar_phase_eV": {"HSE06": [-0.16, 0.33]}, "lowest_sites_found": [{"what": "N", "bonded_sites": ["Hf", "Hf", "Nb", "Zr"], "nearest_dopant_A": 2.1}, {"what": "N", "bonded_sites": ["Hf", "Nb", "Nb", "Zr"], "nearest_dopant_A": 2.1}, {"what": "N", "bonded_sites": ["Hf", "Nb", "Zr", "Zr"], "nearest_dopant_A": 2.1}, {"what": "N", "bonded_sites": ["Hf", "Nb", "Zr", "Zr"], "nearest_dopant_A": 2.1}]}, "non-polar orthorhombic (Pbcn)": {"search": "PET-MAD relaxed 251 starts, of which 251 kept this phase, and r²SCAN+rVV10 refined 18.", "r²SCAN+rVV10": {"a_b_c_A": [5.695, 4.932, 5.184], "volume_per_cation_site_A3": 36.4, "by_element": {"Nb": {"coordination": 5.2, "bond_A": 1.991, "bader_charge_e": 2.75}, "Hf": {"coordination": 5.8, "bond_A": 2.082, "bader_charge_e": 2.73}, "Zr": {"coordination": 5.8, "bond_A": 2.097, "bader_charge_e": 2.7}, "O": {"coordination": 2.9, "bond_A": 2.082, "bader_charge_e": -1.35}, "N": {"coordination": 2.3, "bond_A": 1.976, "bader_charge_e": -1.53}}}, "r²SCAN": {"a_b_c_A": [5.734, 4.928, 5.206]}, "PBEsol": {"a_b_c_A": [5.697, 4.926, 5.177]}, "gap_eV": {"r²SCAN+rVV10": 3.53, "r²SCAN": 3.51, "PBEsol": 3.16, "HSE06": 4.45}, "last_filled_and_first_empty_levels'_shifts_from_the_polar_phase_eV": {"HSE06": [-0.24, 0.3]}, "lowest_sites_found": [{"what": "N", "bonded_sites": ["Hf", "Nb", "Zr"], "nearest_dopant_A": 2.0}, {"what": "N", "bonded_sites": ["Hf", "Nb", "Nb"], "nearest_dopant_A": 2.0}, {"what": "N", "bonded_sites": ["Hf", "Nb", "Zr"], "nearest_dopant_A": 2.0}, {"what": "N", "bonded_sites": ["Hf", "Nb", "Zr"], "nearest_dopant_A": 2.0}]}}, "r²SCAN+rVV10_structure_of_the_polar_phase": {"cell_A": [[10.484, 0.0, 0.0], [0.0, 10.037, 0.0], [0.0, 0.0, 10.113]], "fractional_positions": {"Nb": "0.0100 0.0156 0.0047; 0.2401 0.5148 0.2525; 0.5113 0.5197 0.5007; 0.4869 0.7304 0.7399", "Hf": "0.0164 0.0091 0.5003; 0.9822 0.2408 0.7473; 0.0149 0.5078 0.4987; 0.9843 0.7429 0.2520; 0.2659 0.2434 0.5032; 0.2680 0.7355 0.4977; 0.4874 0.2447 0.2547; 0.4839 0.2407 0.7503; 0.5176 0.5078 0.9986; 0.4820 0.7382 0.2469; 0.7324 0.0074 0.7507; 0.7674 0.2386 0.9993; 0.7639 0.2422 0.5016; 0.7655 0.7439 0.0035", "Zr": "0.9854 0.2402 0.2503; 0.0157 0.5070 0.0021; 0.9846 0.7412 0.7489; 0.2367 0.0071 0.2520; 0.2349 0.0048 0.7511; 0.2657 0.2426 0.0003; 0.2343 0.5087 0.7474; 0.2679 0.7434 0.9949; 0.5144 0.0070 0.0017; 0.5142 0.0071 0.4991; 0.7361 0.0102 0.2488; 0.7347 0.5069 0.2510; 0.7320 0.5098 0.7485; 0.7634 0.7404 0.5015", "O": "0.1373 0.1420 0.1264; 0.1170 0.1443 0.3778; 0.1334 0.1453 0.6277; 0.1087 0.1429 0.8806; 0.0684 0.4121 0.1831; 0.1839 0.4099 0.4264; 0.0659 0.4090 0.6768; 0.1844 0.4109 0.9315; 0.1417 0.6421 0.1307; 0.1166 0.6415 0.3737; 0.1311 0.6458 0.6236; 0.1161 0.6459 0.8773; 0.0675 0.9084 0.1749; 0.1835 0.9086 0.4299; 0.0669 0.9105 0.6800; 0.1841 0.9136 0.9329; 0.3866 0.1142 0.1288; 0.3664 0.1122 0.3771; 0.3835 0.1038 0.6268; 0.3640 0.1068 0.8772; 0.3143 0.3504 0.1898; 0.4385 0.3437 0.4432; 0.3130 0.3348 0.6859; 0.4339 0.3401 0.9320; 0.3824 0.6039 0.1199; 0.3707 0.6061 0.8709; 0.3208 0.8432 0.1734; 0.4304 0.8417 0.4235; 0.3202 0.8356 0.6812; 0.4365 0.8388 0.9234; 0.6337 0.1492 0.1271; 0.6161 0.1468 0.3767; 0.6326 0.1405 0.6268; 0.6159 0.1444 0.8759; 0.5643 0.4122 0.1809; 0.6812 0.4127 0.4326; 0.5645 0.4065 0.6778; 0.6834 0.4117 0.9330; 0.6338 0.6452 0.1242; 0.6128 0.6442 0.3747; 0.6126 0.6484 0.8748; 0.5667 0.9106 0.1814; 0.6835 0.9118 0.4348; 0.5624 0.9027 0.6846; 0.6865 0.9126 0.9334; 0.8659 0.1067 0.3771; 0.8827 0.1042 0.6241; 0.8664 0.1049 0.8704; 0.8172 0.3413 0.1777; 0.9304 0.3406 0.4321; 0.8148 0.3374 0.6807; 0.9323 0.3426 0.9258; 0.8870 0.6088 0.1259; 0.8670 0.6055 0.3758; 0.8844 0.6039 0.6255; 0.8644 0.6143 0.8770; 0.8145 0.8355 0.1863; 0.9361 0.8404 0.4303; 0.8169 0.8402 0.6843; 0.9370 0.8517 0.9386", "N": "0.3656 0.5964 0.3692; 0.3868 0.6033 0.6227; 0.6263 0.6446 0.6252; 0.8898 0.1010 0.1195"}}, "notes_on_the_results": {"doubts": ["In LDA, the Pbcn phase relaxed to a structure nearer to the polar phase. It ended 0.06 Å rms from the pure polar phase, with 0 atoms over 0.7 Å from its sites, and 1% of the way to the monoclinic phase."]}, "run_times": ["one phase's search with PET-MAD, and its r²SCAN+rVV10 relaxations in our DFT code, 20 runs (96 atoms): 680 to 4,886 s each on 8 vCPUs (AMD EPYC, Intel Xeon).", "tighter r²SCAN+rVV10 relaxations of the phases in our DFT code, 15 runs (96 atoms): 47 to 416 s each on 8 vCPUs (AMD EPYC, Intel Xeon).", "r²SCAN+rVV10 single points in our DFT code, with a search for lower electronic states and Bader charges (96 atoms): 3,715 s on 8 vCPUs (Intel Xeon).", "the phases, bands and saddle relaxed again in r²SCAN, in our DFT code, with steps from PET-MAD (96 atoms): 4,093 s on 8 vCPUs (Intel Xeon).", "tighter r²SCAN relaxations of the phases in our DFT code (96 atoms): 251 s on 8 vCPUs (Intel Xeon).", "r²SCAN single points in our DFT code, with a search for lower electronic states (96 atoms): 954 s on 8 vCPUs (Intel Xeon).", "the phases, bands and saddle relaxed again in PBEsol, in our DFT code, with steps from PET-MAD (96 atoms): 4,509 s on 8 vCPUs (Intel Xeon).", "tighter PBEsol relaxations of the phases in our DFT code (96 atoms): 197 s on 8 vCPUs (Intel Xeon).", "PBEsol single points in our DFT code, with a search for lower electronic states (96 atoms): 191 s on 8 vCPUs (Intel Xeon).", "the phases, bands and saddle relaxed again in LDA, in our DFT code, with steps from PET-MAD (96 atoms): 2,833 s on 8 vCPUs (AMD EPYC).", "tighter LDA relaxations of the phases in our DFT code (96 atoms): 165 s on 8 vCPUs (Intel Xeon).", "LDA single points in our DFT code, with a search for lower electronic states (96 atoms): 133 s on 8 vCPUs (AMD EPYC).", "HSE06 single points in our DFT code, with a search for lower electronic states (96 atoms): 3,199 s on 16 vCPUs (Intel Xeon).", "r²SCAN+rVV10 single points in our DFT code, with a search for lower electronic states, 3 runs (96 atoms): 159 to 212 s each on 16 vCPUs (AMD EPYC, AMD EPYC 9755, Intel Xeon).", "HSE06 single points in our DFT code, with a search for lower electronic states (96 atoms): 84 s on one H100."]}